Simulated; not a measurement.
{"formula": "Sc3Zr3NiTe2", "space_group": "P-62m", "property": "electric field gradients and quadrupole couplings", "method": {"name": "r²SCAN", "program": "our DFT code", "known_error": "In our tests on 74 crystals, 83 quadrupole couplings of various elements lay typically 10% from the measured ones, and within 25% four times in five, though small ones can be far off."}, "notes": ["The gradients are for atoms at rest. Vzz is the tensor's principal value of largest size. A coupling is the size of eQVzz/h, for the isotope's tabulated quadrupole moment Q (Stone, IAEA, INDC(NDS)-0833, 2021).", "Spin–orbit coupling is left out, which can move the gradients at and beside Te. In our tests it moved some heavy elements' by next to nothing, and Bi's in Bi₂Se₃ by over half.", "The gradient at Ni is less sure than the known error says. In our repeats of gradients over 0.3 × 10²¹ V/m² that passed our other checks, our DFT code's and VASP's sizes differed by over a quarter at 17 of 48 sites of Ni and 12 of 44 of Ir, against 4% of all others."], "caution": "Some of these results are doubtful; see the notes after them.", "values": {"sites": {"Sc": {"Vzz_1e21_V_per_m2": -3.49, "asymmetry": 0.63, "Vzz_axis": "at right angles to c (towards a neighbouring Ni)", "isotope": "45Sc", "quadrupole_coupling_size_MHz": 18.6, "highest_NQR_line_MHz": 3.81}, "Zr": {"Vzz_1e21_V_per_m2": -4.75, "asymmetry": 0.7, "isotope": "91Zr", "quadrupole_coupling_size_MHz": 20.2, "highest_NQR_line_MHz": 5.61}, "Ni": {"Vzz_1e21_V_per_m2": 4.29, "asymmetry": 0.0, "isotope": "61Ni", "quadrupole_coupling_size_MHz": 16.8, "highest_NQR_line_MHz": 8.41}, "Te": {"Vzz_1e21_V_per_m2": -8.49, "asymmetry": 0.0}}}, "structure": {"cell": {"a": 7.761, "c": 3.732}, "sites": [["Sc", "3f", 0.398, 0, 0], ["Zr", "3g", 0.7644, 0, 0.5], ["Ni", "1a", 0, 0, 0], ["Te", "2d", "1/3", "2/3", 0.5]], "relaxed_in": "r²SCAN", "starting_structure": "a calculated one from the Open Quantum Materials Database"}, "ground_state": {"method": "r²SCAN", "program": "our DFT code", "energy_above_hull_meV_per_atom": 10, "magnetic_order": "none"}, "notes_on_the_results": {"notes": ["At Zr, Ni and Te, a coarser mesh of k-points may change the gradient by up to a quarter, or by 0.04 × 10²¹ V/m² where it is small."]}, "run_times": {"this_property": ["Our DFT code, r²SCAN single point with electric field gradients (9 atoms, 2,662 k-points): 25 s on 16 vCPUs (AMD EPYC).", "Our DFT code, r²SCAN single point with electric field gradients (9 atoms, 1,088 k-points): 40 s on 4 vCPUs (AMD EPYC).", "Together these used 9.3 vCPU-minutes."]}}